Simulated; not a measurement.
{"formula": "Ca5YTe6", "space_group": "C2/m", "property": "electric field gradients and quadrupole couplings", "method": {"name": "r²SCAN+rVV10", "program": "dft", "known_error": "In our tests on 74 crystals, 83 quadrupole couplings of various elements lay typically 10% from the measured ones, and within 25% four times in five, though small ones can be far off."}, "notes": ["The gradients are for atoms at rest. Vzz is the tensor's principal value of largest size. A coupling is the size of eQVzz/h, for the isotope's tabulated quadrupole moment Q (Stone, IAEA, INDC(NDS)-0833, 2021). A site's number counts its element's sites in the structure's order.", "Spin–orbit coupling is left out, which can move the gradients at and beside Te. In our tests it moved some heavy elements' by next to nothing, and Bi's in Bi₂Se₃ by over half."], "caution": "Some of these results are doubtful; see the notes after them.", "structure": {"cell": {"a": 7.709, "b": 13.349, "c": 7.708, "beta": 109.48}, "sites": [["Ca", "2a", 0, 0, 0], ["Ca", "4g", 0, 0.332, 0], ["Ca", "4h", 0, 0.1664, 0.5], ["Y", "2d", 0, 0.5, 0.5], ["Te", "4i", 0.254, 0, 0.7479], ["Te", "8j", 0.2469, 0.3355, 0.7473]], "relaxed_in": "r²SCAN+rVV10", "starting_structure": "a calculated one from the Alexandria database"}, "values": {"sites": {"Ca1": {"Vzz_1e21_V_per_m2": 0.65, "asymmetry": 0.03, "Vzz_axis": "towards a neighbouring Te", "isotope": "43Ca", "quadrupole_coupling_size_MHz": 0.637, "highest_NQR_line_MHz": 0.136}, "Ca2": {"Vzz_1e21_V_per_m2": -0.3, "asymmetry": 0.01, "Vzz_axis": "towards a neighbouring Te", "isotope": "43Ca", "quadrupole_coupling_size_MHz": 0.295, "highest_NQR_line_MHz": 0.063}, "Ca3": {"Vzz_1e21_V_per_m2": -0.01}, "Y": {"Vzz_1e21_V_per_m2": null}, "Te1": {"Vzz_1e21_V_per_m2": 3.12, "asymmetry": 0.33}, "Te2": {"Vzz_1e21_V_per_m2": 3.04, "asymmetry": 0.18}}}, "ground_state": {"method": "r²SCAN+rVV10", "program": "dft", "energy_above_hull_meV_per_atom": 17, "magnetic_order": "none"}, "notes_on_the_results": {"notes": ["In 10²¹ V/m², Vzz comes out as +0.09 (asymmetry 0.39) at Y. That isn't given as a value, since it changes much with the k-points.", "At Te1 and Te2, a coarser mesh of k-points may change the gradient by up to a quarter, or by 0.04 × 10²¹ V/m² where it is small.", "At Ca3 the asymmetry comes out as 0.66, with Vzz at 46° to its shortest bond (to Te), and 43Ca's coupling and highest NQR line as 0.012 and 0.003 MHz. Only Vzz is given as a value, and it shows only that the gradient is near zero, since in a metal so small a one may be mostly the k-mesh's noise.", "The remaining notes are on the crystal's structure and ground state.", "The ground state's Fermi level lies about 0.6 eV above a gap of about 1.6 eV, with 1 electron between them for every 12 atoms."]}, "run_times": {"this_property": ["r²SCAN+rVV10 single point with electric field gradients, 2 runs (12 atoms): 19 s (252 k-points) and 28 s (525 k-points) on 16 vCPUs (AMD EPYC)."]}}